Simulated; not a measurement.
{"formula": "Ca5InSn4", "space_group": "P4/mmm", "property": "relaxed structure and formation energy", "method": {"name": "r²SCAN", "program": "dft", "known_error": "On alloys and other crystals with few anions or none in our tests, it missed measured formation enthalpies by 0.05 eV per atom and volumes by 1.5% on average. Its competing phases and elements may have used any of our builds. Put on one zero, their energies agreed within 0.13 meV per atom in nine of ten, but about one magnetic run in fifty ended in another state."}, "notes": ["The values with spin–orbit coupling rest on a further run, with no atom moved. All the others leave it out.", "The hull is built from a list of measured and predicted phases of these elements, in the same method. Most of those were relaxed by a learned potential and then loosely by DFT, which in a few left the potential's cell as it was.", "The states at the Fermi level are averaged over about 0.1 eV.", "A label such as Ca1 counts that element's sites, in the structure's order.", "The formation energy is relative to fcc Ca, tetragonal In and grey Sn.", "Our list of phases has no other structure of this formula, so none was compared.", "r²SCAN puts grey tin, the reference for Sn, about 0.1 eV per atom too far below white tin, the metal (against the real difference in Mehl et al., arXiv:2010.07168). So a metal's formation energy can be about 0.1 eV too high for each Sn atom, as our fit to measured intermetallics also finds, with a wide scatter. That changes its energy above the hull only where elemental Sn is a competing phase."], "structure": {"cell": {"a": 3.473, "c": 22.93}, "sites": [["Ca", "1a", 0, 0, 0], ["Ca", "2g", 0, 0, 0.1996], ["Ca", "2g", 0, 0, 0.3973], ["In", "1d", 0.5, 0.5, 0.5], ["Sn", "2h", 0.5, 0.5, 0.0995], ["Sn", "2h", 0.5, 0.5, 0.2985]], "relaxed_in": "r²SCAN", "before_relaxation": {"source": "a calculated one from the Alexandria database", "space_group": "P4/mmm", "cell": {"a": 3.726, "c": 20.686}, "sites": [["Ca", "1a", 0, 0, 0], ["Ca", "2g", 0, 0, 0.2049], ["Ca", "2g", 0, 0, 0.4045], ["In", "1d", 0.5, 0.5, 0.5], ["Sn", "2h", 0.5, 0.5, 0.103], ["Sn", "2h", 0.5, 0.5, 0.3075]]}}, "values": {"formation_energy_eV_per_atom": -0.654, "energy_above_hull_meV_per_atom": 74, "cohesive_energy_eV_per_atom": 3.24, "band_gap_eV": 0.0, "states_at_fermi_level_per_eV_per_atom": 0.37, "unenhanced_sommerfeld_coefficient_mJ_per_K2_per_mol_of_atoms": 0.87, "density_g_per_cm3": 4.74, "volume_Å3_per_atom": 27.66, "magnetic_order": "none", "formation_energy_with_spin_orbit_eV_per_atom": -0.657, "band_gap_with_spin_orbit_eV": 0.0, "states_at_fermi_level_with_spin_orbit_per_eV_per_atom": 0.36, "dimensions_of_bonding": 3, "is_polar": false, "nearest_neighbours_Å": {"Ca–Sn": 3.34, "Ca–In": 3.4}, "neighbours": {"Ca1": "8 Sn at 3.35 Å and 4 Ca at 3.47 Å", "Ca2": "8 Sn (4 at 3.34 and 4 at 3.36 Å) and 4 Ca at 3.47 Å", "Ca3": "4 Sn at 3.34 Å, 4 In at 3.40 Å and 4 Ca at 3.47 Å", "In": "8 Ca at 3.40 Å and 4 In at 3.47 Å [cuboctahedron]", "Sn1": "8 Ca (4 at 3.35 and 4 at 3.36 Å) and 4 Sn at 3.47 Å [cuboctahedron]", "Sn2": "8 Ca at 3.34 Å and 4 Sn at 3.47 Å [cuboctahedron]"}, "lowest_mixture_of_other_formulas": [{"formula": "CaSn", "space_group": "Cmcm", "share_of_atoms": 0.7, "formation_energy_eV_per_atom": -0.75, "structure_is_from": "the Materials Project"}, {"formula": "CaIn2", "space_group": "P6_3/mmc", "share_of_atoms": 0.15, "formation_energy_eV_per_atom": -0.594, "structure_is_from": "the Materials Project"}, {"formula": "Ca2Sn", "space_group": "Pnma", "share_of_atoms": 0.15, "formation_energy_eV_per_atom": -0.766, "structure_is_from": "the Materials Project"}], "energy_above_that_mixture_meV_per_atom": 74}, "notes_on_the_results": {"notes": ["DFT reaches this structure both by itself and after a learned potential has taken the relaxation's first steps. No distortion of lower symmetry was looked for, except any that an order of spins or orbitals brings, so the crystal may be unstable against one.", "No moments survive from a start with parallel spins."]}, "run_times": {"relaxation_and_ground_state": ["The learned potential PET-MAD, first guess at the structure, which DFT may not use (10 atoms): 11 s on 4 vCPUs (AMD EPYC).", "r²SCAN single point, 5 runs (10 atoms): from 9 s (128 k-points, light settings) to 26 s (392 k-points) on 4 vCPUs (AMD EPYC), summing to 96 s.", "r²SCAN relaxation, 4 runs (10 atoms): from 16 s (128 k-points, 2 steps) to 31 s (128 k-points, 8 steps) on 4 vCPUs (AMD EPYC), summing to 88 s.", "r²SCAN relaxation (10 atoms, 392 k-points, 5 steps): 19 s on 16 vCPUs (AMD EPYC).", "r²SCAN single point with band energies (10 atoms, 162 k-points, bands at 100 k-points): 15 s on 16 vCPUs (AMD EPYC).", "r²SCAN single point with density of states (10 atoms, 98 k-points, 784-point k-mesh for the density of states): 13 s on 16 vCPUs (AMD EPYC).", "r²SCAN+SOC single point with density of states (10 atoms, 98 k-points, 784-point k-mesh for the density of states): 36 s on 16 vCPUs (AMD EPYC).", "Together these used 35 vCPU-minutes."]}}